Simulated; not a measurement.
{"formula": "Zn2NCl", "space_group": "Pna2_1", "property": "lattice thermal conductivity", "of": {"temperature_K": 600}, "method": {"name": "the phonons' Boltzmann equation by relaxation times, with three-phonon and isotope scattering, and wave-like tunnelling between branches, on forces from r²SCAN", "program": "The DFT code and phono3py 4.13, with our own scripts for the force constants", "known_error": "In our tests near 300 K, some in PBEsol, crystals that were too anharmonic for this method or had imaginary modes came out at 0.3 to 4 times the measured value."}, "notes": ["The crystal is taken as perfectly ordered, and any mixing of its elements on one kind of site, as in a solid solution, would usually lower the conductivity, and greatly if their masses differ widely.", "An element's sites are numbered in the order in which the structure lists them.", "The remaining notes are on the crystal's structure and ground state.", "The gap in r²SCAN is typically 20 to 30% too narrow, by our tests."], "caution": "Some of these results are doubtful; see the notes after them.", "values": {"conductivity_W_per_m_K": null}, "structure": {"cell": {"a": 6.117, "b": 7.412, "c": 5.95}, "sites": [["Zn", "4a", 0.0169, 0.0263, 0], ["Zn", "4a", 0.1096, 0.6671, 0.1895], ["N", "4a", 0.082, 0.1288, 0.7237], ["Cl", "4a", 0.0856, 0.615, 0.733]], "relaxed_in": "r²SCAN", "starting_structure": "a calculated one from the Materials Project"}, "ground_state": {"method": "r²SCAN", "program": "dft", "energy_above_hull_meV_per_atom": 0, "magnetic_order": "none"}, "notes_on_the_results": {"notes": ["The conductivity isn't settled, since the fitted force constants give imaginary phonons, among them one of 7i cm⁻¹ at Γ, with 96% of its kinetic energy on Zn (94% on Zn1), which may be the fit's error or a real instability.", "With the imaginary modes simply left out, phono3py gives 0.90 W/(m K) at 600 K, as a mean over directions, with principal values from 0.76 to 1.2. That is by relaxation times and tunnelling, and without four-phonon scattering. It may be far off, and counts as no value. In our test in DFT, five real crystals with modes of up to 110i cm⁻¹ came out at 0.3 to 1.9 times their measured conductivities.", "Its harmonic spectrum, by frozen waves, leaves it unsettled whether any mode is imaginary. The lowest came out at 9i cm⁻¹ at Γ."]}, "run_times": {"this_property": ["Drawing of randomly displaced supercells: 2 s on 4 vCPUs (AMD EPYC).", "r²SCAN single point, 79 runs: from 8 s (48 atoms, 4 k-points) to 2.4 min (64 atoms, 2×2×2 k-mesh) on 4 vCPUs, summing to 42 min.", "r²SCAN single point, 11 runs: from 7 s (48 atoms, 2×2×2 k-mesh) to 21 s (64 atoms, 4 k-points) on 16 vCPUs, summing to 2.1 min.", "r²SCAN DFPT permittivity and Born charges with their ground state (16 atoms, 72 k-points, further k-points of its own for the field's response): 92 s on 4 vCPUs (Intel Xeon 6975P-C).", "phono3py, harmonic phonons, after a fit of force constants to given forces (16 atoms, 441 q-points): 65 s on 16 vCPUs (AMD EPYC).", "phono3py, phonon Boltzmann transport by relaxation times with three-phonon scattering, after a fit of force constants to given forces (16 atoms, 441 q-points): 1.8 min on 16 vCPUs (AMD EPYC).", "Together these used 4.2 vCPU-hours."]}}